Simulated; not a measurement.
{"formula": "K2YNpO6", "space_group": "Fm-3m", "property": "band gap", "method": {"name": "HSE06, without phonons or spin–orbit coupling, but for the values that name the coupling", "program": "dft", "known_error": "In our three tests on gaps that end in an empty f level, HSE06 without spin–orbit coupling lay 0 to 1.1 eV above the measured optical gap."}, "notes": ["The change that spin–orbit coupling makes to the gap is from HSE06 made self-consistent with it.", "Coordinates of k are in the reciprocal axes of the conventional cell."], "values": {"band_gap_eV": 3.1, "gap_type": "direct", "valence_top_at": "Γ", "conduction_bottom_at": "Γ", "least_direct_gap_eV": 3.1, "band_gap_with_spin_orbit_eV": 2.75, "gap_type_with_spin_orbit": "indirect, but nearly direct", "least_direct_gap_with_spin_orbit_eV": 2.78}, "structure": {"cell": {"a": 8.521}, "sites": [["K", "8c", 0.25, 0.25, 0.25], ["Y", "4a", 0, 0, 0], ["Np", "4b", 0.5, 0.5, 0.5], ["O", "24e", 0.2636, 0, 0]], "relaxed_in": "r²SCAN", "starting_structure": "a calculated one from the Alexandria database"}, "ground_state": {"method": "r²SCAN", "program": "dft", "energy_above_hull_meV_per_atom": 10, "band_gap_eV": 1.42, "band_gap_with_spin_orbit_eV": 1.11, "magnetic_order": "none"}, "notes_on_the_results": {"notes": ["The valence bands are as high at a point near k = (0.4, 0.4, 0), to within 0.01 eV."]}, "run_times": {"this_property": ["HSE06 single point with band energies, 2 runs (10 atoms): 14 s (3×3×3 k-mesh, bands at 3 k-points) and 61 s (5×5×5 k-mesh, bands at 4 k-points) on 16 vCPUs (Intel Xeon).", "HSE06+SOC single point with band energies (10 atoms, 3×3×3 k-mesh, bands at 3 k-points): 48 s on 16 vCPUs (Intel Xeon).", "Together these used 33 vCPU-minutes."]}}